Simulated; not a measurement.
{"formula": "HgCdTe2", "space_group": "Pmn2_1", "property": "lattice thermal conductivity", "of": {"temperature_K": 600}, "method": {"name": "the phonons' Boltzmann equation with three-phonon, four-phonon and isotope scattering, and wave-like tunnelling between branches, on forces from r²SCAN+rVV10", "program": "The DFT code, phono3py 4.13 and FourPhonon 1.3, with our own scripts for the force constants", "known_error": "In our tests near 300 K, some in PBEsol, crystals that were too anharmonic for this method or had imaginary modes came out at 0.3 to 4 times the measured value."}, "notes": ["Hg and Cd are ordered here on sites with like surroundings, over which a real sample may mix them at random. The conductivity is the ordered model's. Scattering by disorder is left out, so the disordered alloy's may be several times lower, above all where it mixes unlike masses.", "An element's sites are numbered in the order in which the structure lists them.", "Wavevectors q are in the reciprocal axes of the conventional cell.", "The values leave out spin–orbit coupling.", "The remaining notes are on the crystal's structure and ground state.", "The ground state's two gaps alone don't show whether spin–orbit coupling has inverted the bands.", "With spin–orbit coupling a gap in r²SCAN+rVV10 is usually too narrow, unless the bands are inverted, so it needn't be nearer the real one than the gap without."], "caution": "Some of these results are doubtful; see the notes after them.", "values": {"conductivity_W_per_m_K": null}, "structure": {"cell": {"a": 4.604, "b": 7.965, "c": 7.568}, "sites": [["Hg", "2a", 0, 0.0829, 0], ["Cd", "2a", 0, 0.4177, 0.4997], ["Te", "2a", 0, 0.0841, 0.3739], ["Te", "2a", 0, 0.4173, 0.8729]], "relaxed_in": "r²SCAN+rVV10", "starting_structure": "a calculated one from the Alexandria database"}, "ground_state": {"method": "r²SCAN+rVV10", "program": "dft", "energy_above_hull_meV_per_atom": 9, "magnetic_order": "none"}, "notes_on_the_results": {"notes": ["The conductivity isn't settled, since in displacements as large as thermal motion's at 600 K the cubic forces are 37.7% of the harmonic ones, and we trust force constants of the lattice at rest only up to 30%. The fitted force constants give no imaginary phonon.", "Its phonons' widths are on average 18.7% of their frequencies, counting none as over 100%, where we trust this perturbation theory only up to 8%. Without four-phonon scattering, whose calculated rates are unsure once they are so high, the mean width would be 6.9%. The solution itself came to 0.33 W/(m K), as a mean over directions. That and the figures below may be far off, and count as no values. In our tests, crystals that were too anharmonic mostly came out at 0.4 to 0.9 times their measured conductivities, but CuI at 4 times. The force constants were fitted to the forces in 178 randomly displaced supercells, with Born charges found by perturbation theory with r²SCAN.", "By direction, the solution came to 0.36 W/(m K) along a, 0.30 along b and 0.33 along c.", "The heat capacity is 1.19 MJ/(m³ K). In displacements as large as classical thermal motion's, the cubic forces are 38% of the harmonic ones. The strongest bonds set that figure, which says little of a loosely held atom. Over all the modes, most of which carry little heat, the phonons' widths are on average 18.7% of their frequencies, and would be 6.9% without four-phonon scattering. Four-phonon collisions make 54% of the scattering of those that carry the heat.", "Half of the heat is carried by phonons below 32 cm⁻¹, and nine tenths below 74, in a spectrum that reaches 157 and whose widest gap runs from 106 to 116. Half is carried by free paths of over 2.9 nm, in modes that hold 1.5% of the heat capacity. Half is carried by phonons that are faster than 1.3 km/s, and half by those that live longer than 1.7 ps. These medians follow whichever modes still carry the heat, so more scattering can raise them.", "By frequency, in steps of 10 cm⁻¹ from zero, the shares of the heat are 18, 22, 8, 12, 8, 9, 9, 9 and 3%, with 3% above 90. By branch, counted from the lowest at each wavevector, the first 6 carry 14, 21, 2, 6, 4 and 3%, and the other 18 together 50%.", "These are the 8 modes with the largest shares of the heat on this mesh of 1,377 wavevectors, each with its number of equivalent wavevectors, its frequency, speed and lifetime, and their joint share: branch 2 at q = (1/17, 0, 0), ×2, 6 cm⁻¹, 1.3 km/s, 89 ps, 2.7%; branch 2 at q = (0, 0, 1/9), ×2, 6 cm⁻¹, 1.1 km/s, 84 ps, 2.7%; branch 1 at q = (0, 0, 1/9), ×2, 6 cm⁻¹, 1.1 km/s, 84 ps, 2.7%; branch 2 at q = (0, 1/9, 1/9), ×4, 11 cm⁻¹, 1.5 km/s, 31 ps, 2.5%; branch 2 at q = (1/17, 1/9, 1/9), ×8, 12 cm⁻¹, 1.4 km/s, 17 ps, 2.1%; branch 2 at q = (1/17, 1/9, 0), ×4, 8 cm⁻¹, 1.3 km/s, 39 ps, 2.1%; branch 1 at q = (1/17, 0, 0), ×2, 6 cm⁻¹, 1.3 km/s, 69 ps, 2.1%; branch 4 at q = (0, 1/9, 0), ×2, 14 cm⁻¹, 2.9 km/s, 12 ps, 2.0%. The modes nearest Γ also stand for the longer waves that the mesh misses, so their shares, and those of the lowest frequencies, depend on the mesh. The four-phonon rates are sampled at random, so the lifetime and share of a mode that is scattered mostly that way can be far off.", "It would be 149% higher without four-phonon scattering, the same with one isotope of each element, and 1% lower by relaxation times, which treat every collision as resisting the flow. The rise without four-phonon scattering is more than those collisions' share suggests, partly since it rests on modes with little other scattering, which are sampled coarsely. Tunnelling between modes gives 38% of it, or 0.13 W/(m K), which is left out of the shares of the heat above. Our own correction for the longest sound waves, which phono3py's mesh samples poorly, gives 7% of the conductivity. In grains of 100 nm, whose walls scatter every phonon, it is 0.30 W/(m K), or 91% as much. Of the heat in those grains, tunnelling aside, half is carried below 36 cm⁻¹ and nine tenths below 76, and the lowest three branches carry 30%. With the bulk crystal's tunnelling, the conductivity within such a grain is 0.33 W/(m K) along a, 0.28 along b and 0.30 along c. Tunnelling isn't calculated again for the mean values without four-phonon scattering, with one isotope of each element and in grains, but is held at 0.13 W/(m K).", "By the fitted force constants, the lowest optical mode at Γ is 13 cm⁻¹, moving the atoms mostly along a, with 75% of its kinetic energy on Hg and 25% on Te (25% on Te1); and the lowest mode of the waves that double the cell, at q = (1/2, 1/2, 0), is 15 cm⁻¹, with 69% of its kinetic energy on Hg and 25% on Te (15% on Te2 and 10% on Te1). Under 40 cm⁻¹ the fit can be off by tens of cm⁻¹, and can hide a weak instability.", "At 600 K its phonons are strongly damped. Heat then also shifts their frequencies, which is left out, and can change the value by a third or more.", "A separate calculation of its harmonic spectrum, by frozen waves, found no imaginary mode at its own wavevectors.", "The remaining notes are on the crystal's structure and ground state.", "In r²SCAN+rVV10, a gap as narrow as this crystal's is often half the real one, or less."]}, "run_times": {"this_property": ["Drawing of randomly displaced supercells: 1 s on 4 vCPUs (Intel Xeon).", "r²SCAN+rVV10 single point, 182 runs: from 16 s (24 atoms, 18 k-points) to 78 s (40 atoms, 36 k-points) on 16 vCPUs (AMD EPYC), summing to 94 min.", "r²SCAN DFPT permittivity and Born charges with their ground state (8 atoms, 144 k-points, further k-points of its own for the field's response): 83 s on 16 vCPUs (AMD EPYC).", "phono3py and FourPhonon, phonon Boltzmann transport with three-phonon scattering and randomly sampled four-phonon processes, after a fit of force constants to given forces (8 atoms, 1,377 three-phonon q-points): 4.7 min on 16 vCPUs (AMD EPYC).", "Together these used 27 vCPU-hours."]}}